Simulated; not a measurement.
{"formula": "Ba4NpS6", "space_group": "R-3c", "property": "band gap", "method": {"name": "HSE06, without phonons or spin–orbit coupling", "program": "dft", "known_error": "We have no test on such magnets, and in our tests on four magnetic dioxides of actinides HSE06 missed the measured gap by 0.3 eV on average."}, "notes": ["Spin–orbit coupling, which is left out, splits a partly filled f shell, and may change this gap markedly.", "The remaining notes are on the crystal's structure and ground state.", "A partly filled 5f shell has several states in r²SCAN, and a calculation can end in one that is up to 0.1 eV per atom above the lowest, with another gap and another ranking of the magnetic orders.", "The ground state's moments on neptunium are the spins alone, without the orbital moments that spin–orbit coupling brings. The real moments on neptunium, and their order, may be quite different, or they may vanish.", "r²SCAN puts the filled 5f levels of neptunium too high and the empty ones too low, so the real gap may be much wider than r²SCAN's.", "r²SCAN+rVV10 can choose the wrong magnetic order, or give one to a crystal that really has none."], "caution": "Some of these results are doubtful; see the notes after them.", "structure": {"cell": {"a": 12.196, "c": 15.15}, "sites": [["Ba", "6a", 0, 0, 0.25], ["Ba", "18e", 0.3714, 0, 0.25], ["Np", "6b", 0, 0, 0], ["S", "36f", 0.0274, 0.1923, 0.3964]], "relaxed_in": "r²SCAN+rVV10", "starting_structure": "a guess, made by putting other elements into another crystal's structure, and relaxing or resizing it with learned potentials"}, "values": {"band_gap_eV": 2.62, "gap_type": "direct", "valence_top_at": "Γ", "conduction_bottom_at": "Γ", "least_direct_gap_eV": 2.62, "band_gap_with_spin_orbit_eV": null}, "ground_state": {"method": "r²SCAN+rVV10", "program": "dft", "energy_above_hull_meV_per_atom": 0, "band_gap_eV": 1.32, "band_gap_with_spin_orbit_eV": 1.26, "magnetic_order": "ferromagnetic", "kind_of_order_is_decided_in_this_method": false}, "notes_on_the_results": {"notes": ["Both edges belong to the majority spin.", "HSE06's state is the lower of two that were found with the d or f orbitals filled differently, by 69 meV per atom.", "HSE06 with spin–orbit coupling isn't set up here for magnets. The change that the coupling makes in r²SCAN+rVV10 would leave a gap of 2.57 eV, but what it does to this partly filled shell there needn't hold in HSE06.", "The remaining notes are on the crystal's structure and ground state.", "The magnetic order is undecided, since the lowest states are too close to rank with confidence.", "The magnetic order is in doubt, since the runs that ranked the orders may have filled the orbitals differently."]}, "run_times": {"this_property": ["HSE06 single point with band energies, 2 runs (22 atoms, 3×3×3 k-mesh, bands at 3 k-points, spin-polarised): 11 to 12 min each on 32 vCPUs (Intel Xeon).", "PBEsol+U single point, 3 runs (22 atoms, 4 k-points, spin-polarised): 21 s to 3.1 min each on 4 vCPUs (Intel Xeon), summing to 4.2 min.", "PBEsol+U search for the lowest filling of the orbitals (22 atoms, 4 k-points, spin-polarised, light settings): 5.4 min on 4 vCPUs (Intel Xeon).", "Together these used 13 vCPU-hours."]}}